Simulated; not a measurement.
{"formula": "LaWO4Cl", "space_group": "Pnma", "property": "electronic permittivity and Born charges", "method": {"name": "HSE06 perturbation theory, with the ions held, on the structure from r²SCAN", "program": "dft", "known_error": "In our tests of HSE06 on 19 crystals without moments, the electronic permittivity was typically 2% from the measured one, and at worst 35% too low."}, "notes": ["The indices and the reflectance, at normal incidence, hold well below the gap and above the vibrations, and the polarisability is by Clausius and Mossotti's relation. A single permittivity is a mean over directions, and the single index and the reflectance follow from the mean electronic permittivity. The principal indices are listed lowest first, and the birefringence is their spread.", "Tensors have x along a and y in the plane of a and b, and a Born tensor is that of the atom at its site's listed position, with a row for each direction of the field. An element's sites are numbered in the structure's order.", "The structure's stability wasn't tested in HSE06.", "The values leave out spin–orbit coupling.", "The remaining notes are on the crystal's structure and ground state.", "A real form can lie above another if it is made at high pressure or temperature. DFT can also misrank two forms, as r²SCAN puts rutile above anatase, and hcp Co above bcc.", "In a wide-gap oxide of Ti, V, Nb, Ta, Mo or W, the gap in r²SCAN is typically 0 to 15% below the measured edge of absorption, by our tests."], "caution": "Some of these results are doubtful; see the notes after them.", "values": {"electronic_permittivity": 3.85, "refractive_index": 1.96, "principal_refractive_indices": [1.949, 1.954, 1.986], "birefringence": 0.037, "reflectance_below_the_gap": 0.106, "electronic_polarisability_Å3_per_formula_unit": 13.0, "electronic_permittivity_tensor": [[3.82, 0, 0], [0, 3.8, 0], [0, 0, 3.95]], "born_charges_e": [{"site": "La", "mean": 4.66, "tensor": [[4.79, 0, -0.01], [0, 4.57, 0], [-0.01, 0, 4.62]]}, {"site": "W", "mean": 5.45, "tensor": [[4.66, 0, -0.31], [0, 5.04, 0], [-0.3, 0, 6.65]]}, {"site": "O1", "mean": -1.91, "tensor": [[-3.84, 0, 0.37], [0, -0.78, 0], [0.53, 0, -1.1]]}, {"site": "O2", "mean": -2.2, "tensor": [[-0.91, 0, 0.23], [0, -1.04, 0], [0.2, 0, -4.66]]}, {"site": "O3", "mean": -2.3, "tensor": [[-1.52, 1.01, 0.15], [1.4, -3.26, -0.33], [0.18, -0.24, -2.13]]}, {"site": "Cl", "mean": -1.39, "tensor": [[-1.66, 0, 0.04], [0, -1.27, 0], [0.03, 0, -1.25]]}]}, "structure": {"cell": {"a": 19.218, "b": 5.809, "c": 4.014}, "sites": [["La", "4c", 0.1025, 0.25, 0.2472], ["W", "4c", 0.3193, 0.25, 0.1816], ["O", "4c", 0.2285, 0.25, 0.257], ["O", "4c", 0.3233, 0.25, 0.7399], ["O", "8d", 0.1341, 0.0176, 0.7516], ["Cl", "4c", 0.4845, 0.25, 0.7523]], "relaxed_in": "r²SCAN", "starting_structure": "a calculated one from the Materials Project"}, "ground_state": {"method": "r²SCAN", "program": "dft", "energy_above_hull_meV_per_atom": 11, "magnetic_order": "none"}, "notes_on_the_results": {"notes": ["Those differ slightly, which adds to the error of any difference between the runs, and can by itself fail a check.", "The field's k-mesh was a little too coarse. So HSE06's response is corrected by two thirds of the change that r²SCAN shows from that mesh to a converged one, since HSE06's electronic permittivity changed by about that share in our tests. Uncorrected, the mean electronic permittivity is 3.83.", "The remaining notes are on the crystal's structure and ground state.", "The crystal lies 11 meV per atom above another structure of this formula, one built by analogy with a form of LaMoO₄Cl, in space group P2_1/c."]}, "run_times": {"this_property": ["HSE06 single point (28 atoms, 8 k-points): 18 s on 16 vCPUs (AMD EPYC).", "HSE06 DFPT permittivity and Born charges with their ground state (28 atoms, 8 k-points): 16 min on 16 vCPUs (AMD EPYC).", "r²SCAN DFPT permittivity and Born charges with their ground state (28 atoms, 8 k-points): 88 s on 16 vCPUs (AMD EPYC).", "r²SCAN DFPT permittivity and Born charges with their ground state (28 atoms, 20 k-points, further k-points of its own for the field's response): 52 s on 16 vCPUs (AMD EPYC).", "Together these used 5.0 vCPU-hours."]}}